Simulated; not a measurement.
{"formula": "Fe5Co6Si", "space_group": "Immm", "property": "plasma frequency and Fermi velocity", "method": {"name": "r²SCAN", "program": "The DFT code and BoltzTraP2 26.3.1", "known_error": "In our tests on 28 metals, its plasma frequencies missed the measured ones by 13% in the median and were mostly too high, most of all in the magnets Fe and FeSn, at 1.7 and 2.6 times the measured."}, "notes": ["BoltzTraP2 interpolated the bands from 1734 irreducible k-points. The sums over the Fermi surface are at 300 K, without spin–orbit coupling. The plasma frequency is Drude's, unscreened. All electrons are taken to have one mean free path λ, which isn't calculated. Correlations that make electrons heavier are left out.", "These are the figures of the magnetic order that is given, and can change much with that order.", "The remaining notes are on the crystal's structure and ground state.", "r²SCAN puts the magnetic metals Cr, Fe and Co too low in energy beside many of their compounds, so one that has been made can seem unstable, most of all where that element is among its competing phases.", "r²SCAN can give a metal moments that are too large, or that the real one lacks, and can choose the wrong order."], "structure": {"cell": {"a": 3.999, "b": 5.653, "c": 12.004}, "sites": [["Fe", "2a", 0, 0, 0], ["Fe", "4i", 0, 0, 0.3333], ["Fe", "4j", 0.5, 0, 0.1668], ["Co", "4h", 0, 0.2485, 0.5], ["Co", "8l", 0, 0.2503, 0.1664], ["Si", "2d", 0.5, 0, 0.5]], "relaxed_in": "r²SCAN", "starting_structure": "a calculated one from the Alexandria database"}, "values": {"plasma_frequency_eV": 5.3, "rms_fermi_velocity_1e5_m_per_s": 6.49, "resistivity_times_mean_free_path_1e-16_ohm_m2": 13.5, "lowest_plasma_frequency_eV": 4.8, "highest_plasma_frequency_eV": 5.64, "resistivity_times_mean_free_path_along_best_axis_1e-16_ohm_m2": 12.1, "resistivity_times_mean_free_path_along_worst_axis_1e-16_ohm_m2": 16.9, "spin_polarisation_of_current_percent": 83}, "ground_state": {"method": "r²SCAN", "program": "dft", "energy_above_hull_meV_per_atom": 13, "magnetic_order": "ferromagnetic"}, "notes_on_the_results": {"notes": ["The plasma frequency is 5.64 eV along b, 5.43 along a and 4.80 along c, with a root mean square of 5.30.", "The resistivity times λ is 12.1 × 10⁻¹⁶ Ω m² along b, 12.5 along a and 16.9 along c, with a harmonic mean of 13.5.", "The mean plasma frequency is 5.07 eV for the majority spin and 1.57 eV for the minority spin, which add in squares. In these sums the two spins have 0.14 and 0.15 states per eV and atom, with root-mean-square velocities of 8.90 and 2.68 × 10⁵ m/s. With one relaxation time, the current's spin polarisation is 83%, in favour of the majority spin."]}, "run_times": {"this_property": ["r²SCAN single point with band energies, 13 runs (12 atoms, 648 k-points, spin-polarised): from 25 s (bands at 98 k-points) to 63 s (bands at 319 k-points) on 16 vCPUs (AMD EPYC), summing to 8.3 min.", "BoltzTraP2, band interpolation and Boltzmann transport, 4 runs (12 atoms, 14 bands): from 16 s (98 irreducible k-points) to 28 s (1,734 irreducible k-points) on 4 vCPUs (AMD EPYC), summing to 86 s.", "Together these used 2.3 vCPU-hours."]}}